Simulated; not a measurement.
{"formula": "MgTiZn2", "space_group": "Fm-3m", "property": "orbital make-up of the electronic states", "method": {"name": "r²SCAN, with Löwdin's projections of the states", "program": "our DFT code", "known_error": "In our tests on 61 crystals, our DFT code and VASP agreed within 0.05 eV on a centre and 1 point on a share nine times in ten, but another choice of orbitals often changes a share by 10 to 60% of itself, and typically moves a centre by 0.1 eV, or by 0.3 for an early metal's d and 0.7 for a metal's p."}, "notes": ["Our DFT code projects the states on free atoms' orbitals, made orthogonal by Löwdin's method, and our own script averages over energy, so counts and shares are approximate.", "A shell's centre is the mean energy of the middle 80% of its filled states, over all its element's atoms, and its marks are the means around their 10% and 90% points. Its count includes its share of the bonds, so a formally empty shell has one too.", "In our tests against measurement (in arXiv:1505.05245 and arXiv:2007.11150), r²SCAN put the d states of Zn and Cd 1.6 to 3.2 eV too high.", "Energies are from the Fermi level, and states are counted down to −17 eV. A shell may have gaps between its marks, so its centre is a mean and needn't be a level. Weight in a distant band can pull a mark far out, and the centre too.", "Densities of states are of both spins, and are converged to about 5%, except beside narrow peaks and in dips. Those at the Fermi level are averaged over about 0.1 eV, so beside a steep edge they take in its tail.", "The rest of the states lies in shells that aren't named, such as most elements' outer s, or in no orbital, as between the atoms. Most metals' empty p shells aren't projected on, so their neighbours' counts and shares take in part of that weight."], "caution": "The crystal's structure or ground state is in some doubt; see the notes after the results.", "structure": {"cell": {"a": 6.332}, "sites": [["Mg", "4a", 0, 0, 0], ["Ti", "4b", 0.5, 0.5, 0.5], ["Zn", "8c", 0.25, 0.25, 0.25]], "relaxed_in": "r²SCAN", "starting_structure": "a calculated one from the Open Quantum Materials Database"}, "values": {"filled_shells": {"Ti 3d": {"electrons_per_atom": 3.4, "centre_eV": -1.74, "lower_mark_eV": -4.7, "upper_mark_eV": -0.3}, "Zn 3d": {"electrons_per_atom": 10.0, "centre_eV": -7.77, "lower_mark_eV": -8.0, "upper_mark_eV": -7.5}}, "states_at_the_fermi_level_per_eV_per_atom": 0.4, "mean_states_per_eV_per_atom_in_ranges_from_the_fermi_level": {"−1.5 to 0 eV": 0.42, "−0.3 to 0 eV": 0.32, "0 to 0.3 eV": 0.65, "0 to 1.5 eV": 0.98}, "shares_at_the_fermi_level_percent": {"Ti 3d": 75, "Zn 3d": 1, "the rest": 24}, "states_at_the_fermi_level_per_eV_per_atom_of_its_element": {"Ti 3d": 1.2, "Zn 3d": 0.011}}, "ground_state": {"method": "r²SCAN", "program": "our DFT code", "energy_above_hull_meV_per_atom": 100, "magnetic_order": "none"}, "repeats": [{"of": "the analysis of the shells", "report": ["Our own script projected VASP's r²SCAN states of our DFT code's structure on free atoms' orbitals, made orthogonal by Löwdin's method, so counts and shares are approximate.", "Filled states per atom, of the shells that this analysis covers, with their centre, and in brackets their mean energies around the 10% and the 90% mark: Ti 3d, 3.4 electrons at −1.74 eV (−4.61 to −0.33); Zn 3d, 10.0 electrons at −7.78 eV (−8.00 to −7.54).", "Energies are from the Fermi level, and states are counted down to −17 eV. A shell may have gaps between its marks, and a little weight in a distant band can pull either one far out."]}, {"of": "the analysis of the Fermi level", "report": ["Our own script projected VASP's r²SCAN states of our DFT code's structure on free atoms' orbitals, made orthogonal by Löwdin's method, so counts and shares are approximate.", "States at the Fermi level, per eV and per atom of each element: Ti 3d 1.269 and Zn 3d 0.011. So the states there are 75% Ti 3d, 1% Zn 3d and 24% in other orbitals.", "All the states, of both spins, per eV and atom: 0.422 at the Fermi level. Below it they average 0.322 over 0.3 eV and 0.421 over 1.5 eV, and above it 0.642 and 0.984.", "Within 1.5 eV of the Fermi level, and averaged over about 0.1 eV, that density is highest (2.12) at +0.60 eV, and stays above half of that from +0.28 to +0.72 eV. It is lowest (0.29) at −0.90 eV."]}], "notes_on_the_results": {"notes": ["Within 1.5 eV of the Fermi level the density of states, per eV and atom and averaged over about 0.1 eV, is highest (2.13) at +0.60 eV. It stays above half of that from +0.28 to +0.72 eV. Within 1.5 eV of the Fermi level it is lowest (0.29) at −0.90 eV.", "The remaining notes are on the crystal's structure and ground state.", "Another structure of this formula, one from Alexandria in space group P4/mmm, lies 40 meV per atom below the crystal."]}, "run_times": {"this_property": ["Our DFT code, r²SCAN single point with density of states (4 atoms, 10×10×10 k-mesh, 18×18×18 k-mesh for the density of states): 13 s on 4 vCPUs (Intel Xeon)."]}}